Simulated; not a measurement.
{"formula": "ScHfPt4Ga2", "space_group": "P-6m2", "property": "relaxed structure and formation energy", "method": {"name": "r²SCAN", "program": "our DFT code", "known_error": "On alloys and other crystals with few anions or none in our tests, it missed measured formation enthalpies by 0.05 eV per atom and volumes by 1.5% on average. Its competing phases and elements may have used any of our builds. Put on one zero, their energies agreed within 0.13 meV per atom in nine of ten, but about one magnetic run in fifty ended in another state."}, "notes": ["A learned potential took the relaxation's first steps, and DFT finished it. No distortion of lower symmetry was looked for, except any that an order of spins or orbitals brings, so the crystal may be unstable against one.", "The values with spin–orbit coupling rest on a further run, with no atom moved. All the others leave it out. In our tests on six compounds, our DFT code and VASP differed by 0.01 eV per atom on average in the coupling's effect on the formation energy.", "The hull is built from a list of measured and predicted phases of these elements, in the same method. Most of those were relaxed by a learned potential and then loosely by DFT, which in a few left the potential's cell as it was.", "In our tests the cohesive energies of 22 transition metals missed by 0.4 eV per atom on average, and a compound carries its elements' errors in proportion.", "The states at the Fermi level are averaged over about 0.1 eV.", "A label such as Pt1 counts that element's sites, in the structure's order.", "The formation energy is relative to hcp Sc (ferromagnetic in r²SCAN, unlike the real metal; the moments lower that metal by about 40 meV per Sc atom), hcp Hf, fcc Pt and α-Ga.", "Our list of phases has no other structure of this formula, so none was compared."], "structure": {"cell": {"a": 4.264, "c": 8.654}, "sites": [["Sc", "1a", 0, 0, 0], ["Hf", "1d", "1/3", "2/3", 0.5], ["Pt", "2g", 0, 0, 0.3415], ["Pt", "2h", "1/3", "2/3", 0.1642], ["Ga", "2i", "2/3", "1/3", 0.2394]], "relaxed_in": "r²SCAN", "before_relaxation": {"source": "a calculated one from the Open Quantum Materials Database", "space_group": "P-6m2", "cell": {"a": 4.304, "c": 8.677}, "sites": [["Sc", "1a", 0, 0, 0], ["Hf", "1d", "1/3", "2/3", 0.5], ["Pt", "2g", 0, 0, 0.3421], ["Pt", "2h", "1/3", "2/3", 0.1642], ["Ga", "2i", "2/3", "1/3", 0.2391]]}}, "values": {"formation_energy_eV_per_atom": -1.093, "energy_above_hull_meV_per_atom": 11, "cohesive_energy_eV_per_atom": 5.94, "band_gap_eV": 0.0, "states_at_fermi_level_per_eV_per_atom": 0.45, "unenhanced_sommerfeld_coefficient_mJ_per_K2_per_mol_of_atoms": 1.07, "density_g_per_cm3": 13.93, "volume_Å3_per_atom": 17.04, "magnetic_order": "none", "formation_energy_with_spin_orbit_eV_per_atom": -1.075, "band_gap_with_spin_orbit_eV": 0.0, "states_at_fermi_level_with_spin_orbit_per_eV_per_atom": 0.46, "dimensions_of_bonding": 3, "is_polar": false, "nearest_neighbours_Å": {"Pt–Ga": 2.55, "Hf–Pt": 2.82, "Sc–Pt": 2.84}, "neighbours": {"Sc": "8 Pt (6 at 2.84 and 2 at 2.96 Å) and 6 Ga at 3.22 Å", "Hf": "8 Pt (6 at 2.82 and 2 at 2.91 Å) and 6 Ga at 3.34 Å", "Pt1": "3 Ga at 2.62 Å, 4 Pt (1 at 2.74 and 3 at 2.90 Å), 3 Hf at 2.82 Å and 1 Sc at 2.96 Å", "Pt2": "3 Ga at 2.55 Å, 4 Pt (1 at 2.84 and 3 at 2.90 Å), 3 Sc at 2.84 Å and 1 Hf at 2.91 Å", "Ga": "6 Pt (3 at 2.55 and 3 at 2.62 Å), 3 Sc at 3.22 Å and 3 Hf at 3.34 Å"}, "lowest_mixture_of_other_formulas": [{"formula": "Sc4Pt7Ga6", "space_group": "Im-3m", "share_of_atoms": 0.425, "formation_energy_eV_per_atom": -1.093, "structure_is_from": "Alexandria"}, {"formula": "Pt2HfGa", "space_group": "P6_3/mmc", "share_of_atoms": 0.3, "formation_energy_eV_per_atom": -1.076, "structure_is_from": "Alexandria"}, {"formula": "HfPt3", "space_group": "P6_3/mmc", "share_of_atoms": 0.2, "formation_energy_eV_per_atom": -1.15, "structure_is_from": "the Materials Project"}, {"formula": "ScPtGa", "space_group": "Pnma", "share_of_atoms": 0.075, "formation_energy_eV_per_atom": -1.152, "structure_is_from": "the Materials Project"}], "energy_above_that_mixture_meV_per_atom": 11}, "notes_on_the_results": {"notes": ["The relaxed crystal is itself among the listed phases, one from OQMD.", "No lower state came from starting with parallel spins."]}, "run_times": {"relaxation_and_ground_state": ["The learned potential PET-MAD, first guess at the structure, which DFT may not use (8 atoms): 22 s on 4 vCPUs (AMD EPYC).", "Our DFT code, r²SCAN single point, 5 runs (8 atoms): from 6 s (256 k-points, light settings) to 21 s (256 k-points, spin-polarised, light settings) on 4 vCPUs (AMD EPYC), summing to 64 s.", "Our DFT code, r²SCAN relaxation (8 atoms, 405 k-points, 4 steps): 15 s on 4 vCPUs (AMD EPYC).", "Our DFT code, r²SCAN single point with band energies (8 atoms, 405 k-points, bands at 158 k-points): 20 s on 4 vCPUs (AMD EPYC).", "Our DFT code, r²SCAN single point with density of states (8 atoms, 196 k-points, 1,568-point k-mesh for the density of states): 15 s on 4 vCPUs (AMD EPYC).", "Our DFT code, r²SCAN+SOC single point with density of states (8 atoms, 196 k-points, 1,568-point k-mesh for the density of states): 25 s on 16 vCPUs (AMD EPYC).", "Together these used 16 vCPU-minutes."]}}